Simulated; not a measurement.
{"formula": "Ca2CuSi2", "space_group": "C2/m", "property": "plasma frequency and Fermi velocity", "method": {"name": "r²SCAN", "program": "The DFT code and BoltzTraP2 26.3.1", "known_error": "In our tests on 28 metals, its plasma frequencies missed the measured ones by 13% in the median and were mostly too high, most of all in the magnets Fe and FeSn, at 1.7 and 2.6 times the measured."}, "notes": ["BoltzTraP2 interpolated the bands from 282 irreducible k-points. The sums over the Fermi surface are at 300 K, without spin–orbit coupling. The plasma frequency is Drude's, unscreened. All electrons are taken to have one mean free path λ, which isn't calculated. Correlations that make electrons heavier are left out."], "values": {"plasma_frequency_eV": 3.15, "rms_fermi_velocity_1e5_m_per_s": 5.0, "resistivity_times_mean_free_path_1e-16_ohm_m2": 25.3, "lowest_plasma_frequency_eV": 2.13, "highest_plasma_frequency_eV": 3.89, "resistivity_times_mean_free_path_along_best_axis_1e-16_ohm_m2": 17.2, "resistivity_times_mean_free_path_along_worst_axis_1e-16_ohm_m2": 53.2}, "structure": {"cell": {"a": 10.398, "b": 4.311, "c": 10.436, "beta": 119.3}, "sites": [["Ca", "4i", 0.0165, 0, 0.3302], ["Ca", "4i", 0.1934, 0, 0.1087], ["Cu", "4i", 0.2692, 0, 0.6457], ["Si", "4i", 0.3644, 0, 0.4418], ["Si", "4i", 0.4938, 0, 0.1129]], "relaxed_in": "r²SCAN", "starting_structure": "a calculated one from the Open Quantum Materials Database"}, "ground_state": {"method": "r²SCAN", "program": "dft", "energy_above_hull_meV_per_atom": 10, "magnetic_order": "none"}, "notes_on_the_results": {"notes": ["The plasma frequency is 3.89 eV along b, 3.17 at 13° from a and 2.13 at 13° from the normal to the ab plane, with a root mean square of 3.15. On their own k-mesh, these sums have 0.31 states per eV and atom at the Fermi level.", "The resistivity times λ is 17.2 × 10⁻¹⁶ Ω m² along b, 24.2 at 10° from a and 53.2 at 10° from the normal to the ab plane, with a harmonic mean of 25.3."]}, "run_times": {"this_property": ["r²SCAN single point with band energies, 3 runs (10 atoms, 240 k-points): from 15 s (bands at 128 k-points) to 17 s (bands at 320 k-points) on 16 vCPUs (AMD EPYC), summing to 48 s.", "BoltzTraP2, band interpolation and Boltzmann transport, 2 runs (10 atoms, 4 bands): 4 s (128 irreducible k-points) and 4 s (282 irreducible k-points) on 4 vCPUs (AMD EPYC).", "Together these used 13 vCPU-minutes."]}}